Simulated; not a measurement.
{"formula": "Mg6MnCrO8", "space_group": "P4/mmm", "property": "relaxed structure and formation energy", "method": {"name": "r²SCAN+U (U = 1.7 eV on Mn and 1 eV on Cr)", "program": "dft", "known_error": "On oxides and halides with a U in our tests, it missed measured formation enthalpies by 0.03 eV per atom and volumes by 1% on average. Its competing phases and elements may have used any of our builds. Put on one zero, their energies agreed within 0.13 meV per atom in nine of ten, but about one magnetic run in fifty ended in another state."}, "notes": ["A learned potential took the relaxation's first steps, and DFT finished it. No distortion of lower symmetry was looked for, except any that an order of spins or orbitals brings, so the crystal may be unstable against one.", "The hull is built from a list of measured and predicted phases of these elements, in the same method. Most of those were relaxed by a learned potential and then loosely by DFT, which in a few left the potential's cell as it was.", "The energies of the metals with a U, and of O₂, F₂ and Cl₂, each have a shift that is fitted to measured formation enthalpies.", "The states at the Fermi level are averaged over about 0.1 eV.", "A label such as Mg1 counts that element's sites, in the structure's order.", "The formation energy is relative to hcp Mg, Mn's fitted energy, Cr's fitted energy and O₂'s fitted energy.", "r²SCAN+U can choose the wrong magnetic order, or give one to a crystal that really has none."], "caution": "Some of these results are doubtful; see the notes after them.", "structure": {"cell": {"a": 4.295, "c": 8.453}, "sites": [["Mg", "1a", 0, 0, 0], ["Mg", "1b", 0, 0, 0.5], ["Mg", "4i", 0, 0.5, 0.2525], ["Mn", "1c", 0.5, 0.5, 0], ["Cr", "1d", 0.5, 0.5, 0.5], ["O", "2e", 0, 0.5, 0.5], ["O", "2f", 0, 0.5, 0], ["O", "2g", 0, 0, 0.2497], ["O", "2h", 0.5, 0.5, 0.2547]], "relaxed_in": "r²SCAN+U (U = 1.7 eV on Mn and 1 eV on Cr)", "before_relaxation": {"source": "a calculated one from the Materials Project", "space_group": "P4/mmm", "cell": {"a": 4.359, "c": 8.53}, "sites": [["Mg", "1a", 0, 0, 0], ["Mg", "1b", 0, 0, 0.5], ["Mg", "4i", 0, 0.5, 0.2524], ["Mn", "1c", 0.5, 0.5, 0], ["Cr", "1d", 0.5, 0.5, 0.5], ["O", "2e", 0, 0.5, 0.5], ["O", "2f", 0, 0.5, 0], ["O", "2g", 0, 0, 0.2493], ["O", "2h", 0.5, 0.5, 0.2559]]}}, "values": {"formation_energy_eV_per_atom": -2.698, "energy_above_hull_meV_per_atom": 98, "band_gap_eV": 0.0, "states_at_fermi_level_per_eV_per_atom": 0.05, "unenhanced_sommerfeld_coefficient_mJ_per_K2_per_mol_of_atoms": 0.11, "density_g_per_cm3": 4.06, "volume_Å3_per_atom": 9.74, "magnetic_order": "ferromagnetic", "kind_of_order_is_decided_in_this_method": true, "net_moment_μB_per_formula_unit": 9.0, "dimensions_of_bonding": 3, "is_polar": false, "nearest_neighbours_Å": {"Cr–O": 2.07, "Mg–O": 2.09, "Mn–O": 2.15}, "neighbours": {"Mg1, Mg2 and Mg3": "6 O at 2.09 to 2.15 Å [MgO₆ octahedron]", "Mn": "6 O at 2.15 Å [MnO₆ octahedron]", "Cr": "6 O (2 at 2.07 and 4 at 2.15 Å) [CrO₆ octahedron]", "O1": "4 Mg (2 at 2.09 and 2 at 2.15 Å) and 2 Cr at 2.15 Å", "O2": "4 Mg (2 at 2.13 and 2 at 2.15 Å) and 2 Mn at 2.15 Å", "O3": "6 Mg (1 at 2.11, 1 at 2.12 and 4 at 2.15 Å)", "O4": "1 Cr at 2.07 Å, 4 Mg at 2.15 Å and 1 Mn at 2.15 Å"}, "shortest_distances_of_other_pairs_Å": {"Mg–Mg": 3.0, "Mg–Cr": 3.0, "Mg–Mn": 3.03}, "lowest_mixture_of_other_formulas": [{"formula": "MgO", "space_group": "Fm-3m", "share_of_atoms": 0.75, "formation_energy_eV_per_atom": -3.047, "structure_is_from": "the Materials Project"}, {"formula": "MnCr2O4", "space_group": "Fd-3m", "share_of_atoms": 0.219, "formation_energy_eV_per_atom": -2.337, "structure_is_from": "the Materials Project"}, {"formula": "Mn", "share_of_atoms": 0.031}], "energy_above_that_mixture_meV_per_atom": 98}, "notes_on_the_results": {"notes": ["Through its 6 O, Mg1 shares edges with 8 Mg and 4 Mn, and corners with 6 Mg (Mg–O–Mg 180°). Through its 6 O, Mg2 shares edges with 8 Mg and 4 Cr, and corners with 6 Mg (Mg–O–Mg 180°). Through its 6 O, Mg3 shares edges with 8 Mg, 2 Mn and 2 Cr, and corners with 6 Mg (Mg–O–Mg 179 to 180°). Through its 6 O, Mn shares edges with 12 Mg, and corners with 4 Mn (Mn–O–Mn 180°) and 2 Cr. Through its 6 O, Cr shares edges with 12 Mg, and corners with 2 Mn and 4 Cr (Cr–O–Cr 180°).", "Another structure of this formula, one from the Materials Project in space group P4/mmm too but with its atoms arranged differently, lies 6 meV per atom below the crystal. That structure has a formation energy of −2.704 eV per atom and 9.7 Å³ per atom, and is listed with 16 atoms in its primitive cell. On its own mesh of k-points, that structure's gap is zero in r²SCAN+U (a full calculation may find another magnetic order, and a gap that differs by about 1 eV).", "The lowest calculated mixture of competing phases rests on the fitted energy of Mn, with which that metal's compounds are usually off by 0.1 eV for each of its atoms, and seldom by over 0.3. Alloys and other metal-rich compounds of Mn are left out in r²SCAN+U, and one of them might lower the mixture.", "The Cr ions lie on a symmetry axis and, by a rough count from the net moment, may have their d level partly filled, and no run started from a Jahn–Teller distortion that alternates from ion to ion. So r²SCAN+U could have missed a gap that needs such a distortion, or an order of the orbitals or charges.", "Occupations of the d shells' natural orbitals, out of 1 for each spin, with U = 1 eV on Cr and 1.7 eV on Mn: Mn, majority 1.00 × 3, 0.99, 0.98 and minority 0.10 × 2, 0.04 × 3; Cr, majority 1.00 × 3, 0.81, 0.45 and minority 0.14, 0.12, 0.06 × 2, 0.05.", "The electrons with a U may settle in several states, and this is the lowest that a search found in this cell.", "The crystal comes out as a metal with its U, which suits insulators: a U favours moments, and an order of charges or orbitals that would open a gap can be missed."]}, "run_times": {"relaxation_and_ground_state": ["The learned potential PET-OMat, first guess at the structure, which DFT may not use (16 atoms): 10 s on 4 vCPUs (AMD EPYC).", "r²SCAN+U single point, 9 runs (16 atoms, spin-polarised): from 8 s (36 k-points, light settings) to 23 s (196 k-points, light settings) on 4 vCPUs (AMD EPYC), summing to 2.2 min.", "r²SCAN+U single point, 15 runs (spin-polarised): from 9 s (32 atoms, 96 k-points, light settings) to 3.3 min (64 atoms, 384 k-points) on 16 vCPUs (AMD EPYC), summing to 10 min.", "r²SCAN+U search for the lowest filling of the orbitals, 2 runs (16 atoms, 18 k-points, spin-polarised, light settings): 9 to 17 s each on 4 vCPUs (AMD EPYC).", "r²SCAN+U relaxation, 5 runs (spin-polarised): from 13 s (16 atoms, 216 k-points, 4 steps) to 7.1 min (64 atoms, 384 k-points, 5 steps) on 16 vCPUs (AMD EPYC), summing to 8.4 min.", "r²SCAN+U single point with band energies, 2 runs (16 atoms, 1,536 k-points, spin-polarised): 24 s (bands at 3 k-points) and 32 s (bands at 148 k-points) on 16 vCPUs (AMD EPYC).", "Together these used 5.4 vCPU-hours."]}}